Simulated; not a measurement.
{"title": "On LiF(100), SiH₂Cl₂ hands one Cl to one Li atom, and leaves with one of the surface's halogen atoms", "sort": "barrier of a ligand exchange", "process": "A model of a step in thermal atomic layer etching. Materials and reagents are varied systematically, so this pair needn't be a known or workable etch.", "equation": "F* + SiH₂Cl₂ → Cl* + SiH₂FCl", "notation": "A star marks what is bound to the surface. Each gas is the one written molecule, though some would condense or form dimers, as those of Al and Ga do strongly.", "surface": "LiF(100). The reacting atom is one of the top Li atoms, chosen for its low coordination. It starts with 5 F as neighbours, of which no F is terminal. Only paths that hand the ligand to that atom were searched.", "series": [{"series": "On fluorides and fluorinated surfaces, SiH₂Cl₂ hands one Cl to a metal atom, and leaves with one of the surface's halogen atoms", "what_changes": "the surface", "here": "LiF(100)"}, {"series": "On LiF(100), a reagent hands one Cl to one Li atom, and leaves with one of the surface's halogen atoms", "what_changes": "the reagent", "here": "SiH₂Cl₂"}, {"series": "On LiF(100), a compound of Si hands one Cl to one Li atom, and leaves with one of the surface's halogen atoms", "what_changes": "the ligands that stay", "here": "SiH₂Cl₂"}], "method": {"slab": "The slab was cut from the crystal, at r²SCAN+rVV10's lattice, as a stoichiometric and nonpolar one whose ending the learned potential PET-MAD chose. Both its sides were relaxed in r²SCAN+rVV10 before its lowest atoms were held. For this record DFT relaxed all but the 60 held atoms of the slab's 150 (Li₇₅F₇₅), in a periodic cell of 11.58 by 11.58 Å at 118° (1.18 nm²) that is 25 Å high.", "dft": "Plane-wave PAW DFT, with a cutoff of 570 eV (around which the plane waves fade out), the Γ point alone, Gaussian smearing of 0.02 eV and a dipole correction. Each gas is one molecule in a box, at the same cutoff. Structures were converged on r²SCAN+rVV10's own forces, to 0.03 eV/Å unless a doubt says otherwise, by our optimiser, in which a learned potential only chooses the next point. Each energy is then a single point with a search for lower electronic states, magnetic ones included. The values in HSE06-D3(BJ), rev-vdW-DF2, RPBE and ωB97M-V are such single points on r²SCAN+rVV10's structures, and not those methods' own minima or saddles. RPBE has no dispersion term, so can put a state that dispersion binds, as it does a large adsorbed molecule, far too high.", "search": "Paths were searched with the potential PET-MAD (PET-MAD-S 1.6, learned from r²SCAN without spin), with D3(BJ) added. From 32 choices of reacting atoms it relaxed 197 poses with the bonds half made, tried to climb from 28 of them to saddles, and drove the bonds from 20 other starts, and found 43 paths, repeats included. The choices were of these sorts: Si goes to a bridging F of the same Li atom; Si goes to a bridging F that isn't bonded to that Li atom. 7 of the lowest paths were then tried in the DFT run that was kept. The record gives one that runs downhill from the gas if there is one, and otherwise the lowest, preferring those without side reactions. Each saddle has a negative curvature in DFT, and was followed down on both sides. A lower path, or another reaction altogether, may exist. Where a path's products lie above its saddle, it was ranked mostly by their energy in the potential. The chosen path began with the reagent's centre already on the anion, so DFT also sought the way there, by drawing that bond apart. The potential also searched for deeper bound states, from about 30 starts in which the ligand had already passed. By the potential, none was deep enough for its rise to the products to exceed the path's largest.", "zero_point_terms": "They are harmonic, from the vibrations of 15 atoms at and around the reacting bonds, with all the others held.", "warnings": "The optimiser's points go through the program's interface for dynamics, which can warn of a trajectory's energy whenever the search jumps to an unrelated structure. A real change of electronic state at a given structure shows against its single point, and is then listed as a doubt."}, "known_errors": ["This sort missed our check against the temperatures at which chlorosilanes begin to exchange Cl for F on fluoride powders, which tests only an order. Over 14 cases, the path's highest point over the free reagent in r²SCAN+rVV10 put 16 of 22 like pairs (73%) in the measured order, where the mark was 75% and chance gives 50%. No other reagent or sort of surface was tested. Si(CH₃)₄, which doesn't react, lay above SiCl₄ on 5 of the 5 fluorides that have both values, where the mark was 5 of 6. No single step's measured barrier was found.", "A search with twice the effort and another seed led DFT to a highest saddle or a product over 0.1 eV lower in 8 of 28 repeated cases (by up to 1.19 eV), and to another sort of outcome in 3. On bare oxides alone, it found a lower one in 4 of 7. A finer k-mesh changed 14 cases' energies by 0.003 eV on average (0.4% of their mean size), and by at most 0.01.", "Molecules and crystals passed our check of the changes between like cases, against measured or tabulated enthalpies, which include the vibrations that these energies lack. r²SCAN+rVV10's mean errors, with their shares of the enthalpies' mean size, were 0.17 eV (5%) for 19 sublimations of halides, 0.10 eV (9%) for 13 gaseous dimers and adducts, 0.31 eV (33%) for 9 gas reactions that each exchange two to four F for Cl (half of it from InF₃ alone) and 0.33 eV (35%) for 4 reactions that form gaseous acetylacetonates. In the first two groups its values mostly lie above the enthalpies. On r²SCAN+rVV10's structures the four shares were 4, 8, 50 and 52% in HSE06-D3(BJ); 11, 10, 39 and 46% in rev-vdW-DF2; 43, 42, 41 and 53% in RPBE; 4, 5, 35 and 24% in ωB97M-V.", "Energies are electronic ones, extrapolated to no smearing, with no zero-point, thermal or entropy terms and no spin–orbit coupling. They hold for this slab and coverage, and the slab's size wasn't varied for this case."], "doubts": ["Some of these results are doubtful; see the notes after them."], "reacting_bonds": {"site_and_mechanism": "Si goes to a bridging F of the same Li atom", "bonds_to_form": ["Cl154–Li52", "Si151–F122"], "bonds_to_break": ["Si151–Cl154"], "bonds_free_to_break_or_stay": ["F122–Li52"]}, "outcome": "One saddle was found on the path.", "values": [{"quantity": "barrier", "definition": "The energy of the saddle less that of the adsorbed complex. The path itself starts 0.67 eV above the latter, and no barrier between those two was calculated.", "eV": {"r²SCAN+rVV10": 1.05, "HSE06-D3(BJ)": 1.0, "rev-vdW-DF2": 1.05, "RPBE": 1.08, "ωB97M-V": 1.07}, "agreement": "The slab's 4 methods with dispersion span 0.07 eV, or 7% of r²SCAN+rVV10's value.", "zero_point_term_to_add_eV": {"r²SCAN+rVV10": 0.01}}, {"quantity": "saddle's energy from the gas", "definition": "The energy of the saddle less that of the reactants apart. It's negative where the saddle lies below the gas's level.", "eV": {"r²SCAN+rVV10": 0.7, "HSE06-D3(BJ)": 0.48, "rev-vdW-DF2": 0.8, "RPBE": 1.28, "ωB97M-V": 0.73}, "agreement": "The slab's 4 methods with dispersion agree on the sign, and span 0.32 eV, or 46% of r²SCAN+rVV10's value. RPBE, without dispersion, has the same sign as r²SCAN+rVV10.", "zero_point_term_to_add_eV": {"r²SCAN+rVV10": 0.04}}, {"quantity": "reverse barrier", "definition": "The energy of the saddle less that of the path's end.", "eV": {"r²SCAN+rVV10": 1.29, "HSE06-D3(BJ)": 1.29, "rev-vdW-DF2": 1.17, "RPBE": 1.04, "ωB97M-V": 1.33}, "agreement": "The slab's 4 methods with dispersion span 0.16 eV, or 12% of r²SCAN+rVV10's value.", "zero_point_term_to_add_eV": {"r²SCAN+rVV10": 0.0}}, {"quantity": "largest rise", "definition": "Each method's own largest rise from one state to a later one, between the reactants and the products, among the states that it calculated. In r²SCAN+rVV10 it's from the adsorbed complex to the saddle.", "eV": {"r²SCAN+rVV10": 1.05, "HSE06-D3(BJ)": 1.0, "rev-vdW-DF2": 1.05, "RPBE": 1.28, "ωB97M-V": 1.07}, "agreement": "The slab's 4 methods with dispersion span 0.07 eV, or 7% of r²SCAN+rVV10's value.", "zero_point_term_to_add_eV": {"r²SCAN+rVV10": 0.01}}, {"quantity": "adsorption energy", "definition": "The energy of the adsorbed complex less that of the reactants apart. It's negative where the gas binds, before it reacts. Only places near the reacting sites were searched.", "eV": {"r²SCAN+rVV10": -0.35, "HSE06-D3(BJ)": -0.52, "rev-vdW-DF2": -0.25, "RPBE": 0.2, "ωB97M-V": -0.34}, "agreement": "The slab's 4 methods with dispersion agree on the sign, and span 0.27 eV, or 77% of r²SCAN+rVV10's value. RPBE, without dispersion, has the opposite sign to r²SCAN+rVV10.", "zero_point_term_to_add_eV": {"r²SCAN+rVV10": 0.02}}, {"quantity": "reaction energy", "definition": "The energy of the products apart less that of the reactants apart. It's negative where the step releases energy. The surface after was relaxed from this path's end, and may not be in its lowest form.", "eV": {"r²SCAN+rVV10": -0.16, "HSE06-D3(BJ)": -0.26, "rev-vdW-DF2": -0.05, "RPBE": 0.07, "ωB97M-V": -0.19}, "agreement": "The slab's 4 methods with dispersion agree on the sign, and span 0.21 eV, or 131% of r²SCAN+rVV10's value. RPBE, without dispersion, has the opposite sign to r²SCAN+rVV10.", "zero_point_term_to_add_eV": {"r²SCAN+rVV10": 0.01}}, {"quantity": "reaction energy before anything leaves", "definition": "The energy of the path's end less that of the reactants apart.", "eV": {"r²SCAN+rVV10": -0.59, "HSE06-D3(BJ)": -0.81, "rev-vdW-DF2": -0.38, "RPBE": 0.24, "ωB97M-V": -0.6}, "agreement": "The slab's 4 methods with dispersion agree on the sign, and span 0.43 eV, or 73% of r²SCAN+rVV10's value. RPBE, without dispersion, has the opposite sign to r²SCAN+rVV10.", "zero_point_term_to_add_eV": {"r²SCAN+rVV10": 0.04}}, {"quantity": "desorption energy of what leaves", "definition": "The energy of the products apart less that of the path's end. It includes the surface's relaxation afterwards, and no barrier to it was searched for.", "eV": {"r²SCAN+rVV10": 0.43, "HSE06-D3(BJ)": 0.55, "rev-vdW-DF2": 0.32, "RPBE": -0.16, "ωB97M-V": 0.41}, "agreement": "The slab's 4 methods with dispersion agree on the sign, and span 0.23 eV, or 53% of r²SCAN+rVV10's value. RPBE, without dispersion, has the opposite sign to r²SCAN+rVV10.", "zero_point_term_to_add_eV": {"r²SCAN+rVV10": -0.03}}], "rate_constants": {"about": "log₁₀ of rates in s⁻¹ over one saddle at one site, by harmonic transition-state theory. Each takes its method's energies, and r²SCAN+rVV10's quantum vibrations of the atoms that the zero-point terms cover, with those under 50 cm⁻¹ raised to that. The spread is that of the methods with dispersion. It isn't the whole error, since tunnelling, other paths, anharmonic motion and the other atoms' entropy are left out. None is given where a barrier is too low for the theory, or from a molecule that the method binds by under 3kT. They haven't been checked against measurements, and aren't rates of growth or etching.", "tables": [{"of": "From the gas over the saddle. It's for a free site and an ideal gas at 1 Torr, and holds while adsorbed molecules mostly desorb again. None is given where they would mostly fill the site.", "rates": [{"celsius": 150, "log10_per_second": {"r²SCAN+rVV10": -8.1, "HSE06-D3(BJ)": -5.4, "rev-vdW-DF2": -9.2, "RPBE": -14.9, "ωB97M-V": -8.4}, "spread_in_decades": 3.8}, {"celsius": 250, "log10_per_second": {"r²SCAN+rVV10": -6.3, "HSE06-D3(BJ)": -4.1, "rev-vdW-DF2": -7.2, "RPBE": -11.8, "ωB97M-V": -6.5}, "spread_in_decades": 3.1}, {"celsius": 350, "log10_per_second": {"r²SCAN+rVV10": -5.0, "HSE06-D3(BJ)": -3.2, "rev-vdW-DF2": -5.8, "RPBE": -9.7, "ωB97M-V": -5.2}, "spread_in_decades": 2.6}]}, {"of": "From the adsorbed complex over the saddle. The molecule can desorb instead, so this doesn't rank gases by how readily they react.", "rates": [{"celsius": 150, "log10_per_second": {"r²SCAN+rVV10": -0.4, "HSE06-D3(BJ)": 0.2, "rev-vdW-DF2": -0.4, "RPBE": null, "ωB97M-V": -0.6}, "spread_in_decades": 0.8}, {"celsius": 250, "log10_per_second": {"r²SCAN+rVV10": 2.0, "HSE06-D3(BJ)": 2.5, "rev-vdW-DF2": 2.0, "RPBE": null, "ωB97M-V": 1.8}, "spread_in_decades": 0.7}, {"celsius": 350, "log10_per_second": {"r²SCAN+rVV10": 3.6, "HSE06-D3(BJ)": 4.0, "rev-vdW-DF2": 3.6, "RPBE": null, "ωB97M-V": 3.5}, "spread_in_decades": 0.5}]}, {"of": "Backwards from the path's end over the saddle. The molecule can desorb instead, so this doesn't rank gases by how readily they react.", "rates": [{"celsius": 150, "log10_per_second": {"r²SCAN+rVV10": -3.3, "HSE06-D3(BJ)": -3.3, "rev-vdW-DF2": -1.9, "RPBE": null, "ωB97M-V": -3.7}, "spread_in_decades": 1.8}, {"celsius": 250, "log10_per_second": {"r²SCAN+rVV10": -0.3, "HSE06-D3(BJ)": -0.4, "rev-vdW-DF2": 0.8, "RPBE": null, "ωB97M-V": -0.7}, "spread_in_decades": 1.5}, {"celsius": 350, "log10_per_second": {"r²SCAN+rVV10": 1.6, "HSE06-D3(BJ)": 1.6, "rev-vdW-DF2": 2.6, "RPBE": null, "ωB97M-V": 1.4}, "spread_in_decades": 1.2}]}]}, "notes": ["The bond Si151–F122 is already made at the path's start, so the reagent is chemically bound there. A rough scan in DFT found no higher saddle on the way into that adduct.", "The first search's path had its top at +0.70 eV from the reactants apart in r²SCAN+rVV10, and a saddle at which none of the step's bonds was clearly changing. So the search was repeated from another seed. That gave a path whose saddles and end reach +0.70 eV, and whose reaction energy is -0.16 eV. It may have had no saddle, or a higher start. It was less sound or not clearly better, so this record gives the first. The first's reaction energy is -0.16 eV."], "states": {"about": "All of these are r²SCAN+rVV10's, unless a key names another method. An atom's number is its place in the cell, and a bonded neighbour is any atom within about 1.3 times the sum of the covalent radii, which at a saddle can be a mere contact. Energies count from the surface before the step, with any arriving gas far away. An imaginary wavenumber is from DFT's curvature along a direction that the optimiser's model gave, so its size is a lower limit. Stiff vibrations are the harmonic ones above 1300 cm⁻¹, of the atoms around the reacting bonds alone. A slab's gap and edges are those of the whole thin slab at its k-points, surface states and underside included, so they aren't the material's own. Where a molecule has no bound empty level, its LUMO is a state of its box. The dipole is the whole cell's, and is positive where its positive end is on top.", "in_order": [{"state": "the surface before the step", "is": "a minimum", "lengths_Å": {"F122–Li52": 1.99}, "bonded_neighbours_Å": {"Li52": "F110 1.95, F129 1.99, F124 1.99, F122 1.99, F123 1.99", "F122": "Li75 1.98, Li58 1.99, Li52 1.99, Li74 1.99, Li50 2.00"}, "bader_charges_e": {"Li52": 0.92, "F122": -0.91}, "gap_eV": {"r²SCAN+rVV10": 7.77, "HSE06-D3(BJ)": 8.75}, "band_edges_from_the_vacuum_eV": {"r²SCAN+rVV10": {"highest_filled": -8.18, "lowest_empty": -0.41}, "HSE06-D3(BJ)": {"highest_filled": -9.27, "lowest_empty": -0.53}}, "dipole_e_Å": -0.02}, {"state": "the arriving gas", "is": "a molecule of SiH₂Cl₂", "lengths_Å": {"Si151–Cl154": 2.04}, "stiff_vibrations_per_cm": [2267, 2280], "bonded_neighbours_Å": {"Si151": "H152 1.47, H153 1.47, Cl154 2.04, Cl155 2.04", "Cl154": "Si151 2.04"}, "bader_charges_e": {"Si151": 2.91, "Cl154": -0.78}, "homo_lumo_gap_eV": {"r²SCAN+rVV10": 7.38, "HSE06-D3(BJ)": 8.02}}, {"state": "the adsorbed complex", "is": "a minimum off the path, the lowest that was found with the gas whole, which may lie at another site", "energy_eV": -0.35, "lengths_Å": {"Si151–Cl154": 2.05, "Cl154–Li52": 2.87, "H152–Li53": 2.22}, "stiff_vibrations_per_cm": [2268, 2289], "bonded_neighbours_Å": {"Li52": "F129 1.97, F110 1.98, F122 1.99, F123 2.00, F124 2.01, Cl154 2.87", "Li53": "F109 1.92, F126 1.97, F123 1.98, F121 2.00, F124 2.00", "Si151": "H152 1.47, H153 1.47, Cl155 2.04, Cl154 2.05", "H152": "Si151 1.47", "Cl154": "Si151 2.05, Li52 2.87"}, "bader_charges_e": {"Li52": 0.92, "Li53": 0.91, "Si151": 2.91, "H152": -0.68, "Cl154": -0.78, "sum over the atoms from the gas": -0.01}, "gap_eV": {"r²SCAN+rVV10": 7.29, "HSE06-D3(BJ)": 7.96}, "dipole_e_Å": -0.23}, {"state": "the path's start", "is": "a minimum", "energy_eV": 0.32, "lengths_Å": {"Cl154–Li52": 2.42, "Si151–F122": 1.75, "Si151–Cl154": 2.25, "F122–Li52": 2.24}, "other_bonds_since_the_reactants": "Li58–Cl155 and Li75–H153 formed, and Li50–F122 parted"}, {"state": "the saddle", "is": "a saddle", "energy_eV": 0.7, "lengths_Å": {"Cl154–Li52": 2.32, "Si151–F122": 1.65, "Si151–Cl154": 2.49, "F122–Li52": 3.62}, "angles_deg": {"Si151–Cl154–Li52": 119, "F122–Li52–Cl154": 49, "Cl154–Si151–F122": 79, "Li52–F122–Si151": 97}, "imaginary_wavenumber_per_cm": 67, "stiff_vibrations_per_cm": [2140, 2266], "bonded_neighbours_Å": {"Li52": "F123 1.84, F129 2.01, F124 2.04, F110 2.23, Cl154 2.32", "F122": "Si151 1.65, Li75 1.89", "Si151": "H152 1.47, H153 1.49, F122 1.65, Cl155 2.09, Cl154 2.49", "Cl154": "Li52 2.32, Si151 2.49"}, "bader_charges_e": {"Li52": 0.91, "F122": -0.91, "Si151": 2.98, "Cl154": -0.8}, "gap_eV": {"r²SCAN+rVV10": 5.38, "HSE06-D3(BJ)": 5.89}, "dipole_e_Å": -0.75, "other_bonds_since_the_reactants": "Li58–Cl155 formed, and Li50–F122, Li58–F122 and Li74–F122 parted"}, {"state": "the path's end", "is": "a minimum", "energy_eV": -0.59, "lengths_Å": {"Cl154–Li52": 2.38, "Si151–F122": 1.6, "Si151–Cl154": 4.18, "F122–Li52": 6.46}, "stiff_vibrations_per_cm": [2274, 2312], "bonded_neighbours_Å": {"Li52": "F123 1.88, F110 1.99, F124 2.03, F129 2.04, Cl154 2.38", "F122": "Si151 1.60, Li66 2.13", "Si151": "H152 1.47, H153 1.47, F122 1.60, Cl155 2.04", "Cl154": "Li74 2.38, Li52 2.38, Li58 2.38, Li75 2.39"}, "bader_charges_e": {"Li52": 0.91, "F122": -0.88, "Si151": 3.01, "Cl154": -0.88}, "gap_eV": {"r²SCAN+rVV10": 6.47, "HSE06-D3(BJ)": 7.19}, "dipole_e_Å": -0.05, "other_bonds_since_the_reactants": "Li47–Cl155, Li58–Cl154, Li66–F122, Li74–Cl154 and Li75–Cl154 formed, and Li50–F122, Li58–F122, Li74–F122 and Li75–F122 parted"}, {"state": "the surface after the step", "is": "a minimum", "lengths_Å": {"Cl154–Li52": 2.37}, "bonded_neighbours_Å": {"Li52": "F123 1.88, F110 2.00, F124 2.04, F129 2.04, Cl154 2.37", "Cl154": "Li58 2.37, Li74 2.37, Li52 2.37, Li75 2.37"}, "bader_charges_e": {"Li52": 0.91, "Cl154": -0.88}, "gap_eV": {"r²SCAN+rVV10": 6.58, "HSE06-D3(BJ)": 7.13}, "band_edges_from_the_vacuum_eV": {"r²SCAN+rVV10": {"highest_filled": -7.43, "lowest_empty": -0.85}, "HSE06-D3(BJ)": {"highest_filled": -8.09, "lowest_empty": -0.96}}, "dipole_e_Å": -0.3, "other_bonds_since_the_reactants": "Li58–Cl154, Li74–Cl154 and Li75–Cl154 formed"}, {"state": "the leaving gas", "is": "a molecule of SiH₂ClF", "lengths_Å": {"Si151–F122": 1.59}, "stiff_vibrations_per_cm": [2275, 2286], "bonded_neighbours_Å": {"F122": "Si151 1.59", "Si151": "H153 1.47, H152 1.47, F122 1.59, Cl155 2.03"}, "bader_charges_e": {"F122": -0.87, "Si151": 3.02}, "homo_lumo_gap_eV": {"r²SCAN+rVV10": 7.67, "HSE06-D3(BJ)": 8.26}}]}, "structures": {"about": "Positions in Å of the reacting groups and the atoms that hold them, with the vacuum along +z. The minima and saddles are r²SCAN+rVV10's. The slab is periodic in its plane, so two bonded atoms may be printed a cell apart.", "the path's start": "Li47 4.42 11.26 13.95; Li52 5.71 5.64 14.16; Li58 4.93 8.62 14.01; Li66 7.15 11.94 13.94; Li74 8.64 6.38 13.94; Li75 7.91 9.34 14.02; F110 5.82 5.83 12.02; F122 6.91 7.47 14.64; F123 4.75 4.05 13.96; F124 7.53 4.77 13.94; F129 4.10 6.84 13.97; Si151 6.86 7.86 16.35; H152 7.77 7.47 17.45; H153 7.61 9.12 15.97; Cl154 5.94 5.82 16.56; Cl155 5.08 8.86 16.77", "the saddle": "Li47 4.41 11.27 13.95; Li52 5.68 5.60 14.23; Li58 4.88 8.63 14.08; Li66 7.14 11.95 13.95; Li74 8.68 6.36 14.06; Li75 7.95 9.38 14.02; F110 5.81 5.83 12.02; F122 7.51 8.41 15.59; F123 4.74 4.04 13.97; F124 7.52 4.78 13.93; F129 4.11 6.84 13.96; Si151 6.66 8.54 17.00; H152 7.10 7.89 18.24; H153 7.05 9.96 17.20; Cl154 6.24 6.15 16.41; Cl155 4.62 8.89 16.72", "the path's end": "Li47 4.42 11.27 13.95; Li52 5.72 5.66 14.01; Li58 4.98 8.58 14.01; Li66 7.15 11.98 14.01; Li74 8.64 6.40 14.01; Li75 7.93 9.32 14.00; F110 5.81 5.82 12.03; F122 7.14 12.02 16.14; F123 4.76 4.05 13.99; F124 7.51 4.70 13.96; F129 4.02 6.79 13.96; Si151 6.33 11.08 17.15; H152 6.75 9.69 16.96; H153 6.58 11.61 18.50; Cl154 6.81 7.49 15.08; Cl155 4.34 11.28 16.76"}, "notes_on_the_results": {"doubts": ["The path's start lies 0.67 eV above the adsorbed complex. No path up to it was converged, so a higher saddle may lie there.", "At the saddle none of the step's own bonds is clearly forming or breaking: each is either well beyond a bond's length or little changed by the unstable mode, in which F122 moves most. So it's either a very loose saddle or that of another motion on the way, such as a group's turning. Values that rest on it are this path's, and a better path may lie lower.", "DFT also converged a saddle 0.38 eV lower, on a proposed path that the kept run didn't follow. That may belong to only a part of the step or lead to a poorer product, or the barrier may be that much lower."]}, "run_times": ["search for a molecule's low forms with the learned potential OrbMol-v2, 2 runs (5 atoms): 20 s each on 8 vCPUs (AMD EPYC).", "search for the step's paths with the learned potential PET-MAD and D3(BJ), 2 runs (155 atoms): 5,762 to 6,242 s each on 16 vCPUs (AMD EPYC, Intel Xeon).", "r²SCAN+rVV10 relaxation, with the learned potential PET-MAD choosing the steps, 8 runs (150 to 155 atoms): 24 to 207 s each on 16 vCPUs (AMD EPYC, AMD EPYC 9755, Intel Xeon).", "r²SCAN+rVV10 single point, with a search for lower electronic states, 14 runs (150 to 155 atoms): 33 to 104 s each on 16 vCPUs (AMD EPYC, AMD EPYC 9755, Intel Xeon, Intel Xeon 6975P-C).", "r²SCAN+rVV10 relaxation of a molecule in the DFT code, with the learned potential PET-MAD choosing the steps, 4 runs (5 atoms): 24 to 30 s each on 8 vCPUs (AMD EPYC, AMD EPYC 9755, Intel Xeon).", "r²SCAN+rVV10 single point of a molecule in the DFT code, with a search for lower electronic states, 6 runs (5 atoms): 27 to 54 s each on 8 vCPUs (AMD EPYC, AMD EPYC 9755, Intel Xeon).", "r²SCAN+rVV10 search for saddles and their ends in the DFT code, with the learned potential PET-MAD choosing the steps, 3 runs (155 atoms): 240 to 6,025 s each on 16 vCPUs (AMD EPYC, Intel Xeon).", "rev-vdW-DF2 single point of a molecule in the DFT code, with a search for lower electronic states, 4 runs (5 atoms): 27 to 34 s each on 8 vCPUs (AMD EPYC).", "RPBE single point of a molecule in the DFT code, with a search for lower electronic states, 4 runs (5 atoms): 16 to 26 s each on 8 vCPUs (AMD EPYC, Intel Xeon).", "HSE06-D3(BJ) single point of a molecule in the DFT code, with a search for lower electronic states, 4 runs (5 atoms): 33 to 54 s each on 8 vCPUs (AMD EPYC, Intel Xeon).", "ωB97M-V single point of a molecule in the DFT code, with a search for lower electronic states, 3 runs (5 atoms): 57 to 140 s each on 8 vCPUs (AMD EPYC).", "rev-vdW-DF2 single point, with a search for lower electronic states, 3 runs (150 atoms): 28 to 60 s each on 16 vCPUs (AMD EPYC).", "RPBE single point, with a search for lower electronic states, 3 runs (150 atoms): 17 to 54 s each on 16 vCPUs (AMD EPYC, Intel Xeon).", "HSE06-D3(BJ) single point, with a search for lower electronic states (150 atoms): 15 s on one H100.", "ωB97M-V single point, with a search for lower electronic states (150 atoms): 19 s on one H100.", "rev-vdW-DF2 single points on 4 structures in the DFT code, with a search for lower electronic states, 2 runs (155 atoms): 207 to 279 s each on 16 vCPUs (AMD EPYC 9755, Intel Xeon).", "RPBE single points on 4 structures in the DFT code, with a search for lower electronic states, 2 runs (155 atoms): 138 to 147 s each on 16 vCPUs (AMD EPYC 9755, Intel Xeon).", "HSE06-D3(BJ) single points on 4 structures in the DFT code, with a search for lower electronic states, 2 runs (155 atoms): 60 to 75 s each on one H100.", "ωB97M-V single points on 4 structures in the DFT code, with a search for lower electronic states, 2 runs (155 atoms): 89 to 129 s each on one H100.", "r²SCAN+rVV10 force constants by finite differences in the DFT code, 10 runs (150 to 155 atoms): 354 to 1,386 s each on 16 vCPUs (AMD EPYC, AMD EPYC 9755, Intel Xeon, Intel Xeon 6975P-C).", "r²SCAN+rVV10 force constants by finite differences in the DFT code, 2 runs (5 atoms): 124 to 133 s each on 8 vCPUs (AMD EPYC).", "search for bound states with the learned potential PET-MAD and D3(BJ) (155 atoms): 357 s on 16 vCPUs (AMD EPYC).", "HSE06-D3(BJ) single point, with a search for lower electronic states (150 atoms): 21 s on one H200.", "ωB97M-V single point, with a search for lower electronic states (150 atoms): 25 s on one H200.", "search for low forms with the learned potential PET-MAD and D3(BJ) (150 atoms): 1,852 s on 16 vCPUs (AMD EPYC).", "HSE06-D3(BJ) single point, with a search for lower electronic states (150 atoms): 218 s on 16 vCPUs (AMD EPYC).", "ωB97M-V single point, with a search for lower electronic states (150 atoms): 741 s on 16 vCPUs (AMD EPYC).", "r²SCAN+rVV10 relaxation of a molecule in the DFT code, with the learned potential OrbMol-v2 choosing the steps, 2 runs (5 atoms): 23 to 64 s each on 16 vCPUs (AMD EPYC, Intel Xeon).", "a run of the DFT code that needed more memory (5 atoms): 76 s on 8 vCPUs (AMD EPYC).", "ωB97M-V single point of a molecule in the DFT code, with a search for lower electronic states (5 atoms): 22 s on one H100."]}